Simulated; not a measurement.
{"formula": "LiTlZnTe2", "space_group": "C2/m", "property": "band gap", "method": {"name": "HSE06, without phonons or spin–orbit coupling, but for the values that name the coupling", "program": "dft", "known_error": "In our tests on 56 compounds of Tl, Pb or Bi, HSE06 without spin–orbit coupling missed the measured gap by 0.5 eV on average, and was usually too wide."}, "notes": ["HSE06's band edges were sought on its k-mesh, at points where the ground state's bands lie at or near their edges, and where its own levels pointed to a narrower gap. So a place that symmetry doesn't fix is usually taken from those bands, and is only rough.", "The change that spin–orbit coupling makes to the gap is from HSE06 made self-consistent with it.", "In our tests on 16 gaps under 4 eV, HSE06 with the coupling was 0.2 eV narrower than measured on average, and it can be 1 eV narrower in an ionic crystal.", "Coordinates of k are in the reciprocal axes of the conventional cell."], "structure": {"cell": {"a": 14.13, "b": 4.438, "c": 11.156, "beta": 126.27}, "sites": [["Li", "4i", 0.1384, 0, 0.4222], ["Tl", "4i", 0.3326, 0, 0.8671], ["Zn", "4i", 0.4556, 0, 0.3111], ["Te", "4i", 0.0794, 0, 0.845], ["Te", "4i", 0.3301, 0, 0.4176]], "relaxed_in": "r²SCAN+rVV10", "starting_structure": "a calculated one from the Alexandria database"}, "values": {"band_gap_eV": 1.9, "gap_type": "indirect", "valence_top_at": "zone-boundary point k = (1, 0, 0)", "conduction_bottom_at": "near k = (0.83, 0.34, −0.41)", "least_direct_gap_eV": 2.02, "least_direct_gap_at": "near k = (0.82, 0, −0.02)", "band_gap_with_spin_orbit_eV": 1.59, "least_direct_gap_with_spin_orbit_eV": 1.79}, "ground_state": {"method": "r²SCAN+rVV10", "program": "dft", "energy_above_hull_meV_per_atom": 42, "band_gap_eV": 1.57, "band_gap_with_spin_orbit_eV": 1.27, "magnetic_order": "none"}, "run_times": {"this_property": ["HSE06 single point with band energies, 2 runs (10 atoms): 12 s (24 k-points, bands at 4 k-points) and 22 s (30 k-points, bands at 9 k-points) on 16 vCPUs.", "HSE06+SOC single point with band energies (10 atoms, 24 k-points, bands at 4 k-points): 2.3 min on 16 vCPUs (Intel Xeon).", "Together these used 46 vCPU-minutes."]}}